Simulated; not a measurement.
{"formula": "V7O13", "space_group": "P-1", "property": "band gap", "method": {"name": "HSE06, without phonons or spin–orbit coupling", "program": "dft", "known_error": "In our tests on seven magnetic oxides of Ti or V, HSE06's gap was 0.9 to 2.2 eV wider than the measured one."}, "notes": ["The least direct gap is taken within one spin.", "HSE06's band edges were sought on its k-mesh, at points where the ground state's bands lie at or near their edges, and where its own levels pointed to a narrower gap. So a place that symmetry doesn't fix is usually taken from those bands, and is only rough.", "HSE06 can hold up moments and open a false gap in a compound that is really a metal, as many with one d electron or a mixed valence are.", "Coordinates of k are in the reciprocal axes of the conventional cell.", "The remaining notes are on the crystal's structure and ground state.", "r²SCAN+U can choose the wrong magnetic order, or give one to a crystal that really has none."], "caution": "The crystal's structure or ground state is in some doubt; see the notes after the results.", "structure": {"cell": {"a": 5.462, "b": 6.952, "c": 11.218, "alpha": 83.02, "beta": 90.12, "gamma": 72.36}, "sites": [["V", "1a", 0, 0, 0], ["V", "1c", 0, 0.5, 0], ["V", "2i", 0.2071, 0.2818, 0.5603], ["V", "2i", 0.2165, 0.7816, 0.5532], ["V", "2i", 0.2012, 0.995, 0.2946], ["V", "2i", 0.1966, 0.4869, 0.2854], ["V", "2i", 0.4102, 0.2532, 0.8591], ["V", "2i", 0.3901, 0.7603, 0.8522], ["O", "2i", 0.0319, 0.4237, 0.8309], ["O", "2i", 0.0531, 0.5674, 0.5925], ["O", "2i", 0.1134, 0.7319, 0.9478], ["O", "2i", 0.1258, 0.7365, 0.3779], ["O", "2i", 0.1599, 0.8551, 0.7085], ["O", "2i", 0.1942, 0.0546, 0.4749], ["O", "2i", 0.2384, 0.9084, 0.1371], ["O", "2i", 0.2858, 0.0312, 0.8968], ["O", "2i", 0.3257, 0.2153, 0.2507], ["O", "2i", 0.3641, 0.33, 0.0141], ["O", "2i", 0.4213, 0.1881, 0.6794], ["O", "2i", 0.4574, 0.3376, 0.4449], ["O", "2i", 0.5074, 0.4871, 0.7959]], "relaxed_in": "r²SCAN+U (U = 1 eV on V)", "starting_structure": "a calculated one from the Materials Project"}, "values": {"band_gap_eV": 0.25, "gap_type": "indirect", "valence_top_at": "near k = (0.3, 0.4, 0.5)", "conduction_bottom_at": "near k = (0.2, 0, 0.2)", "least_direct_gap_eV": 0.48, "least_direct_gap_at": "near k = (0.26, 0.29, 0.51)", "sizes_of_the_largest_moments_within_atomic_spheres_μB": {"V": 1.43, "O": 0.1}}, "ground_state": {"method": "r²SCAN+U", "program": "dft", "energy_above_hull_meV_per_atom": 4, "band_gap_eV": 0.0, "magnetic_order": "ferromagnetic"}, "notes_on_the_results": {"notes": ["Both edges belong to the majority spin.", "The remaining notes are on the crystal's structure and ground state.", "The crystal comes out as a metal with its U, which suits insulators: a U favours moments, and an order of charges or orbitals that would open a gap can be missed."]}, "run_times": {"this_property": ["HSE06 single point with band energies, 5 runs (40 atoms, 40 k-points, spin-polarised): from 46 min to 2.8 h (both of those: bands at 7 k-points) on 32 vCPUs, summing to 11 h.", "PBEsol+U single point (40 atoms, 8 k-points, spin-polarised): 1.8 min on 16 vCPUs (AMD EPYC).", "PBEsol+U single point (40 atoms, 8 k-points, spin-polarised): 49 s on 4 vCPUs (AMD EPYC).", "PBEsol+U search for the lowest filling of the orbitals (40 atoms, 8 k-points, spin-polarised, light settings): 12 min on 4 vCPUs (AMD EPYC).", "Together these used 345 vCPU-hours."]}}